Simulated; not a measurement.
{"formula": "YInGa2Br6", "space_group": "R3", "property": "Bader charges", "method": {"name": "r²SCAN+rVV10, with Bader's analysis of the density", "program": "our DFT code", "known_error": "In our tests on over 100 crystals, our DFT code's and VASP's mean charges of an element differed by 0.01 e in the median, and by about 0.3 e at most, in perchlorates, where our DFT code's match a calculation with all the electrons."}, "notes": ["A Bader charge is not an oxidation state: in a salt it's usually smaller, and in an alloy it also counts how the atoms share the space.", "Our own script averages the atoms' charges, and gives any maximum of the density on a bond between two like atoms of a non-metal or metalloid to those atoms.", "The remaining notes are on the crystal's structure and ground state.", "The gap of a halide in r²SCAN+rVV10 is typically 25 to 35% too narrow, by our tests."], "structure": {"cell": {"a": 7.767, "c": 19.821}, "sites": [["Y", "3a", 0, 0, 0], ["In", "3a", 0, 0, 0.4841], ["Ga", "3a", 0, 0, 0.1997], ["Ga", "3a", 0, 0, 0.6831], ["Br", "9b", 0.0487, 0.351, 0.5915], ["Br", "9b", 0.0655, 0.6939, 0.7566]], "relaxed_in": "r²SCAN+rVV10", "starting_structure": "a calculated one from the Alexandria database"}, "values": {"mean_charges_e": {"Y": 2.08, "In": 0.77, "Ga": 0.69, "Br": -0.7}, "mean_basin_volumes_Å3": {"Y": 15.0, "In": 31.8, "Ga": 24.8, "Br": 40.3}}, "ground_state": {"method": "r²SCAN+rVV10", "program": "our DFT code", "energy_above_hull_meV_per_atom": 111, "magnetic_order": "none"}, "notes_on_the_results": {"notes": ["The basins leave out 2% of the cell, where the density is under 0.001 electrons per bohr³."]}, "run_times": {"this_property": ["Our DFT code, r²SCAN+rVV10 single point with Bader charges (10 atoms, 5×5×5 k-mesh): 60 s on 4 vCPUs (Intel Xeon)."]}}